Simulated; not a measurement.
{"formula": "NaMn(SO4)2", "space_group": "C2/m", "property": "relaxed structure and formation energy", "method": {"name": "r²SCAN+U (U = 1.7 eV on Mn)", "program": "dft", "known_error": "On oxides and halides with a U in our tests, it missed measured formation enthalpies by 0.03 eV per atom and volumes by 1% on average. Its competing phases and elements may have used any of our builds. Put on one zero, their energies agreed within 0.13 meV per atom in nine of ten, but about one magnetic run in fifty ended in another state."}, "notes": ["A learned potential took the relaxation's first steps, and DFT finished it. No distortion of lower symmetry was looked for, except any that an order of spins or orbitals brings, so the crystal may be unstable against one.", "The hull is built from a list of measured and predicted phases of these elements, in the same method. Most of those were relaxed by a learned potential and then loosely by DFT, which in a few left the potential's cell as it was.", "The energies of the metals with a U, and of O₂, F₂ and Cl₂, each have a shift that is fitted to measured formation enthalpies.", "A label such as O1 counts that element's sites, in the structure's order.", "Through its 6 O, Na shares edges with 2 Mn, and corners with 6 S. Through its 6 O, Mn shares edges with 2 Na, and corners with 6 S. Through its 4 O, S shares corners with 3 Na and 3 Mn.", "The formation energy is relative to bcc Na, Mn's fitted energy, orthorhombic S₈ and O₂'s fitted energy.", "Its gap is called direct or indirect in the zone of the magnetic cell, which is twice as large as the crystal's primitive cell and folds its bands.", "In our tests on oxides, the gap in r²SCAN with a U missed measured ones by 0.5 eV on average, and was about as often too wide as too narrow.", "r²SCAN+U can choose the wrong magnetic order, or give one to a crystal that really has none."], "caution": "Some of these results are doubtful; see the notes after them.", "values": {"formation_energy_eV_per_atom": -1.798, "energy_above_hull_meV_per_atom": 0, "band_gap_eV": 1.29, "gap_is_direct": false, "least_direct_gap_eV": 1.38, "density_g_per_cm3": 3.07, "volume_Å3_per_atom": 12.17, "magnetic_order": "antiferromagnetic", "kind_of_order_is_decided_in_this_method": true, "net_moment_μB_per_formula_unit": 0.0, "dimensions_of_bonding": 3, "is_polar": false, "nearest_neighbours_Å": {"S–O": 1.44, "Mn–O": 1.88, "Na–O": 2.36}, "neighbours": {"Na": "6 O (2 at 2.36 and 4 at 2.50 Å) [4 more O at 3.19 Å]", "Mn": "6 O (2 at 1.88 and 4 at 2.09 Å) [MnO₆ octahedron, uneven bonds, angles 86 to 94°]", "S": "4 O (1 at 1.44, 2 at 1.49 and 1 at 1.51 Å)", "O1": "1 S at 1.51 Å and 1 Mn at 1.88 Å (S–O–Mn 138°)", "O2": "1 S at 1.44 Å and 1 Na at 2.36 Å", "O3": "1 S at 1.49 Å, 1 Mn at 2.09 Å (S–O–Mn 134°) and 1 Na at 2.50 Å"}, "shortest_distances_of_other_pairs_Å": {"Na–Mn": 3.56}, "lowest_mixture_of_other_formulas": [{"formula": "Mn2(SO4)3", "space_group": "P2_1/c", "share_of_atoms": 0.567, "formation_energy_eV_per_atom": -1.668, "structure_is_from": "the Materials Project"}, {"formula": "Na6Mn(SO4)4", "space_group": "P2_1/c", "share_of_atoms": 0.225, "formation_energy_eV_per_atom": -2.017, "structure_is_from": "the Materials Project"}, {"formula": "Na2S2O7", "space_group": "P-1", "share_of_atoms": 0.183, "formation_energy_eV_per_atom": -1.842, "structure_is_from": "the Materials Project"}, {"formula": "MnO2", "space_group": "P4_2/mnm", "share_of_atoms": 0.025, "formation_energy_eV_per_atom": -1.836, "structure_is_from": "the Materials Project"}], "energy_above_that_mixture_meV_per_atom": -16}, "structure": {"cell": {"a": 7.802, "b": 5.271, "c": 7.117, "beta": 93.98}, "sites": [["Na", "2a", 0, 0, 0], ["Mn", "2c", 0, 0, 0.5], ["S", "4i", 0.3638, 0, 0.7257], ["O", "4i", 0.2391, 0, 0.5541], ["O", "4i", 0.2819, 0, 0.9006], ["O", "8j", 0.0273, 0.2702, 0.2897]], "relaxed_in": "r²SCAN+U (U = 1.7 eV on Mn)", "before_relaxation": {"source": "a calculated one, made by putting other elements into a structure from the Materials Project or the Crystallography Open Database and relaxing it with the learned potential PET-OMat", "space_group": "C2/m", "cell": {"a": 7.98, "b": 5.331, "c": 7.308, "beta": 92.81}, "sites": [["Na", "2a", 0, 0, 0], ["Mn", "2c", 0, 0, 0.5], ["S", "4i", 0.3579, 0, 0.7232], ["O", "4i", 0.2371, 0, 0.5561], ["O", "4i", 0.2755, 0, 0.8955], ["O", "8j", 0.0349, 0.2708, 0.2924]]}}, "notes_on_the_results": {"notes": ["Another structure of this formula, one built by analogy with a form of KMnS₂O₈, in space group P-1, lies 4 meV per atom below the crystal, which counts as a tie, and has nearly the same volume.", "Occupations of the d shells' natural orbitals, out of 1 for each spin, with U = 1.7 eV on Mn: Mn, majority 1.00, 0.99 × 3, 0.42 and minority 0.22, 0.13, 0.08, 0.06, 0.04.", "The electrons with a U may settle in several states, and this is the lowest that a search found in this cell."]}, "run_times": {"relaxation_and_ground_state": ["The learned potential PET-OMat, first guess at the structure, which DFT may not use (12 atoms): 8 s on 4 vCPUs (Intel Xeon).", "r²SCAN+U single point, 7 runs (12 atoms, spin-polarised): from 7 s to 19 s (both of those: 60 k-points) on 4 vCPUs (AMD EPYC), summing to 84 s.", "r²SCAN+U single point, 11 runs (spin-polarised): from 5 s (24 atoms, 48 k-points, light settings) to 32 s (24 atoms, 144 k-points) on 16 vCPUs (AMD EPYC), summing to 1.7 min.", "r²SCAN+U search for the lowest filling of the orbitals, 2 runs (spin-polarised, light settings): 5 s (12 atoms, 18 k-points) and 18 s (24 atoms, 12 k-points) on 4 vCPUs (AMD EPYC).", "r²SCAN+U relaxation (12 atoms, 128 k-points, spin-polarised, 8 steps): 15 s on 16 vCPUs (AMD EPYC).", "r²SCAN+U single point with band energies, 3 runs (24 atoms, 144 k-points, spin-polarised): from 30 s (bands at 15 k-points) to 56 s (bands at 170 k-points) on 16 vCPUs (AMD EPYC), summing to 2.0 min.", "Together these used 71 vCPU-minutes."]}}